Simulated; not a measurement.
{"material": "amorphous SiO₂/largely crystalline HfO₂ with an oxide layer of 75% Sm and 25% Ti", "family": "dipole layers between amorphous silica and largely crystalline hafnia", "design": {"dopant": "Ti", "codopant": "Sm", "share": 75}, "added_cations_1e14_per_cm2": {"Sm": 5.44, "Ti": 1.81}, "method": "Learned potentials made this structure. NEP89 quenched the two films, and PET-MAD relaxed them, and then, with every mass set to 25 u, melted the middle of the stack at 5000 K, held it at 3200 K for 4.5 ps, cooled it to 1400 K in 9 ps and then to 100 K, and relaxed it. r²SCAN in our DFT code at 500 eV (PAW, Γ point, dipole correction) then relaxed it for up to 12 steps, towards 0.12 eV/Å. Atoms tagged 0 stayed where the potentials put them, and those tagged 2 moved as one body. The undoped stacks' and crystalline oxides' values were calculated beforehand in our DFT code, with the same PAW files. A threshold shift is the vacuum step of a blank, which is the same stack with a layer of HfO₂, less this stack's. The learned potential is poor for open 4f shells, so it melted Y in place of Sm, and only the DFT relaxation tells the two apart. There Sm is trivalent, with its 4f electrons held in the core, so their levels are left out of the gap.", "check_against_measurements": "This method missed its check: for six elements, differences between mean shifts were 0.32 V off, where 0.25 was allowed and predicting no change gives 0.44. That supports a large change's direction, and not its size. The other quantities are unchecked. No measured shift was compared for Sm. Measured with Ti alone, in other stacks: about +0.25 V for 1 nm of its oxide (Maeng et al., Applied Physics Letters 96, 082905, 2010).", "limits": "There is no silicon channel, gate metal or fixed charge, and the layer was put at the interface by hand. The potentials have no explicit long-range electrostatics. PET-MAD's energies favour large dipoles more than r²SCAN's do, so it probably exaggerates differences between layers. The slab's free faces can set its gap. The melt's height is fixed by an assumed volume for each oxide, which the added thickness mostly repeats.", "note": "This is one small glass. Its step scatters from glass to glass by 0.6 to 1.2 V, depending on the layer, so only the mean of many is a prediction. A state's shares are as our DFT code divides it among the atoms, and another division would give other shares.", "caution": "Some of these results are doubtful; see the notes after them.", "zero_of_the_shifts": "The blank only adds HfO₂ to HfO₂, which should shift nothing, yet its vacuum step lies 0.26 ± 0.05 V from that of the stack with no layer, for an unknown cause. So the zero of these shifts is unsure by about that much, and those from the blank were mostly more negative than the measured ones.", "threshold_shift_of_all_cells_V": {"mean": -0.375, "standard_error": 0.073, "cells": 128, "mean_from_the_stack_with_no_layer": -0.11}, "r2SCAN": {"vacuum_step_hafnia_less_silica_eV": -0.587, "slab_gap_eV": 3.27, "highest_filled_state_shares": {"O": 0.96, "Si": 0.0, "Hf": 0.04, "Sm": 0.0, "Ti": 0.0}, "lowest_empty_state_shares": {"O": 0.23, "Si": 0.0, "Hf": 0.03, "Sm": 0.02, "Ti": 0.72}, "threshold_shift_V": -1.108, "largest_force_left_eV_per_angstrom": 0.087, "dopants": {"Sm": {"effective_coordination_number": 5.22, "oxygen_bond_angstrom": 2.334, "share_of_its_oxygens_on_Si": 0.37, "share_of_its_oxygens_on_Hf": 0.6}, "Ti": {"effective_coordination_number": 3.91, "oxygen_bond_angstrom": 1.839, "share_of_its_oxygens_on_Si": 0.0, "share_of_its_oxygens_on_Hf": 0.62}}, "Si_O_Si_bridges": 42, "oxygens_on_one_Si": 12, "O_O_bonds": 0}, "structure_from_the_learned_potentials": {"cell_angstrom": [10.5, 10.5, 29.0], "elements": "O O O O O Si Si O O O O O O O Si O O Si O O O Si Si Si Si O O Si O O O Si O Si O O O O O O O Si O O O Si O Si O O Si Si O O Si O Si O O Si Si O O O Si O Si O O Si O Si O O O O Hf Hf O Hf Hf O O O O O O O O Hf O O Hf Hf O Hf O Hf Hf O O O Hf O Hf Hf O Hf O Hf O O O O Hf O Hf Hf O Hf O Hf O Hf O O O O O O O O O O O O O O O Hf Hf Hf O O O Sm Sm O Sm O Sm O O O O Ti O O Sm O Sm O Ti O O", "tags": "000100001100000111100001011101001111100100100110101111101101001110011110211212212211111222212122211111211222112122121222111211122212112221212112111111111111111111111", "positions_angstrom": [[8.595, 2.858, 5.134], [7.49, 2.323, 7.444], [4.572, 2.184, 7.729], [5.39, 5.623, 11.748], [8.938, 7.068, 8.386], [7.246, 3.088, 6.035], [4.482, 1.883, 6.14], [7.182, 4.684, 6.318], [7.413, 3.873, 12.191], [5.448, 1.093, 10.03], [0.291, 10.341, 7.799], [3.583, 8.041, 5.682], [9.866, 8.601, 6.093], [5.073, 6.066, 6.246], [10.054, 2.414, 5.736], [9.924, 4.511, 11.537], [1.583, 6.13, 11.928], [4.611, 2.292, 9.324], [1.077, 1.627, 11.793], [5.875, 2.416, 5.455], [7.478, 7.368, 6.284], [3.532, 6.531, 6.286], [8.811, 2.454, 8.366], [6.778, 7.595, 17.024], [6.568, 6.095, 6.821], [8.556, 3.544, 9.538], [3.054, 2.269, 9.856], [2.35, 1.252, 10.932], [2.935, 6.519, 7.807], [3.368, 5.238, 9.953], [10.207, 0.818, 5.398], [3.209, 9.513, 6.27], [3.802, 3.628, 12.105], [9.825, 8.518, 11.498], [2.314, 7.892, 10.144], [2.079, 10.434, 10.011], [9.015, 1.142, 9.256], [2.65, 5.409, 5.473], [6.499, 6.269, 8.442], [5.309, 3.65, 9.877], [4.184, 0.282, 5.894], [2.167, 3.931, 6.014], [0.882, 5.417, 9.44], [8.343, 9.506, 7.911], [10.048, 2.59, 7.346], [7.668, 6.85, 9.389], [0.7, 7.329, 14.845], [9.527, 10.202, 8.808], [7.813, 5.745, 10.549], [0.786, 3.398, 5.31], [4.41, 4.519, 10.944], [2.081, 7.675, 11.74], [9.813, 9.508, 10.241], [3.642, 0.779, 11.932], [0.363, 5.7, 10.933], [2.064, 4.099, 7.648], [2.994, 9.222, 9.472], [0.824, 8.702, 12.237], [1.741, 9.798, 5.674], [8.399, 4.313, 10.938], [8.673, 8.107, 7.116], [3.147, 9.31, 7.872], [9.948, 7.029, 10.907], [4.421, 9.263, 10.275], [4.946, 0.049, 11.166], [3.262, 2.797, 5.609], [2.335, 5.307, 8.719], [7.228, 8.174, 10.142], [5.535, 4.429, 14.177], [6.409, 4.985, 12.941], [5.947, 10.032, 12.263], [0.245, 10.005, 6.209], [4.031, 2.713, 23.799], [5.226, 2.938, 20.159], [0.939, 4.274, 17.279], [1.59, 2.712, 23.86], [9.085, 1.093, 19.69], [2.739, 4.462, 23.434], [9.239, 7.962, 21.845], [1.689, 1.01, 19.258], [0.151, 6.211, 22.335], [9.28, 9.717, 23.795], [4.99, 4.541, 17.927], [0.223, 6.305, 20.236], [5.279, 5.98, 20.21], [2.354, 5.732, 19.202], [0.632, 9.816, 20.231], [9.279, 2.716, 23.798], [6.838, 2.714, 23.852], [2.738, 0.962, 23.433], [6.519, 0.964, 22.034], [5.875, 1.669, 14.838], [7.985, 4.463, 23.427], [0.615, 4.476, 19.455], [1.59, 9.71, 23.858], [0.152, 2.714, 22.329], [9.242, 0.97, 21.842], [1.852, 8.878, 14.351], [1.815, 2.604, 16.215], [3.643, 0.439, 19.337], [1.652, 9.614, 18.061], [2.068, 1.704, 14.438], [2.738, 7.96, 23.435], [3.075, 6.271, 16.129], [1.447, 7.965, 19.47], [5.401, 6.214, 22.325], [6.515, 4.464, 22.036], [7.986, 7.963, 23.427], [5.548, 0.839, 17.529], [3.627, 9.834, 17.5], [3.991, 0.964, 21.848], [5.553, 8.611, 17.51], [6.839, 6.214, 23.851], [4.032, 9.716, 23.805], [5.396, 7.868, 19.486], [3.99, 7.968, 21.848], [3.819, 4.461, 19.676], [7.988, 0.964, 23.425], [1.267, 0.963, 22.044], [0.154, 9.711, 22.329], [7.463, 2.129, 19.318], [4.682, 5.152, 16.028], [2.359, 3.089, 19.388], [5.401, 2.714, 22.326], [0.303, 10.053, 14.784], [3.2, 9.346, 15.63], [0.092, 2.576, 20.247], [1.265, 4.464, 22.048], [1.592, 6.211, 23.866], [4.034, 6.214, 23.802], [10.454, 1.272, 18.107], [6.84, 9.714, 23.853], [0.464, 7.435, 17.781], [7.562, 3.409, 16.721], [9.236, 4.47, 21.843], [3.988, 4.468, 21.845], [9.28, 6.213, 23.807], [2.591, 1.223, 17.283], [1.267, 7.958, 22.046], [1.128, 6.185, 16.474], [5.4, 9.715, 22.33], [5.579, 1.045, 19.495], [3.482, 8.192, 18.965], [6.517, 7.965, 22.036], [8.706, 8.561, 12.663], [8.871, 7.189, 14.555], [7.045, 4.389, 18.989], [6.991, 6.856, 18.479], [6.433, 7.983, 12.01], [8.55, 9.986, 18.816], [4.126, 2.406, 13.805], [10.32, 2.755, 15.491], [8.292, 0.654, 15.972], [6.188, 6.515, 15.973], [7.267, 6.303, 13.349], [9.355, 3.904, 16.662], [9.603, 5.483, 15.792], [5.825, 9.672, 20.225], [9.75, 9.851, 17.062], [8.116, 8.219, 16.316], [0.088, 1.413, 13.728], [9.243, 4.396, 18.505], [6.84, 1.588, 16.279], [3.134, 8.12, 12.855], [3.422, 3.586, 15.613]]}, "structure_after_r2SCAN": {"cell_angstrom": [10.5, 10.5, 29.0], "elements": "O O O O O Si Si O O O O O O O Si O O Si O O O Si Si Si Si O O Si O O O Si O Si O O O O O O O Si O O O Si O Si O O Si Si O O Si O Si O O Si Si O O O Si O Si O O Si O Si O O O O Hf Hf O Hf Hf O O O O O O O O Hf O O Hf Hf O Hf O Hf Hf O O O Hf O Hf Hf O Hf O Hf O O O O Hf O Hf Hf O Hf O Hf O Hf O O O O O O O O O O O O O O O Hf Hf Hf O O O Sm Sm O Sm O Sm O O O O Ti O O Sm O Sm O Ti O O", "tags": "000100001100000111100001011101001111100100100110101111101101001110011110211212212211111222212122211111211222112122121222111211122212112221212112111111111111111111111", "positions_angstrom": [[8.595, 2.858, 5.134], [7.49, 2.323, 7.444], [4.572, 2.184, 7.729], [5.537, 5.686, 11.691], [8.938, 7.068, 8.386], [7.246, 3.088, 6.035], [4.482, 1.883, 6.14], [7.182, 4.684, 6.318], [7.534, 3.864, 12.096], [5.508, 1.228, 10.037], [0.291, 10.341, 7.799], [3.583, 8.041, 5.682], [9.866, 8.601, 6.093], [5.073, 6.066, 6.246], [10.054, 2.414, 5.736], [10.04, 4.535, 11.523], [1.702, 6.158, 11.921], [4.631, 2.38, 9.31], [1.103, 1.674, 11.781], [5.875, 2.416, 5.455], [7.478, 7.368, 6.284], [3.532, 6.531, 6.286], [8.811, 2.454, 8.366], [7.306, 7.603, 16.929], [6.568, 6.095, 6.821], [8.667, 3.574, 9.496], [3.087, 2.344, 9.868], [2.368, 1.304, 10.919], [2.935, 6.519, 7.807], [3.368, 5.237, 9.97], [10.207, 0.818, 5.398], [3.209, 9.513, 6.27], [4.045, 3.646, 12.088], [10.007, 8.611, 11.518], [2.43, 7.919, 10.112], [2.126, 10.492, 9.976], [8.988, 1.133, 9.258], [2.65, 5.409, 5.473], [6.499, 6.269, 8.442], [5.356, 3.759, 9.76], [4.184, 0.282, 5.894], [2.167, 3.931, 6.014], [0.892, 5.507, 9.43], [8.343, 9.506, 7.911], [10.048, 2.59, 7.346], [7.666, 6.864, 9.387], [1.29, 7.373, 14.769], [9.527, 10.202, 8.808], [7.947, 5.751, 10.492], [0.786, 3.398, 5.31], [4.521, 4.587, 10.909], [2.248, 7.683, 11.703], [9.922, 9.492, 10.194], [3.654, 0.799, 11.894], [0.45, 5.756, 10.955], [2.064, 4.099, 7.648], [3.053, 9.281, 9.469], [1.04, 8.749, 12.208], [1.741, 9.798, 5.674], [8.536, 4.333, 10.889], [8.673, 8.107, 7.116], [3.147, 9.31, 7.872], [10.022, 7.071, 11.048], [4.504, 9.373, 10.231], [4.988, 0.161, 11.127], [3.262, 2.797, 5.609], [2.335, 5.307, 8.719], [7.224, 8.177, 10.158], [5.854, 4.476, 14.104], [6.63, 5.052, 12.829], [5.989, 10.264, 12.278], [0.245, 10.005, 6.209], [4.782, 2.73, 23.718], [5.912, 2.953, 20.084], [1.551, 4.329, 17.244], [2.34, 2.729, 23.779], [9.769, 1.137, 19.626], [3.489, 4.478, 23.353], [9.99, 7.978, 21.765], [2.374, 1.026, 19.194], [0.901, 6.228, 22.255], [10.03, 9.734, 23.715], [5.577, 4.572, 17.874], [0.908, 6.322, 20.166], [5.976, 5.996, 20.147], [3.034, 5.772, 19.174], [1.333, 9.835, 20.151], [10.03, 2.733, 23.717], [7.588, 2.731, 23.772], [3.488, 0.978, 23.352], [7.269, 0.981, 21.954], [6.527, 1.796, 14.783], [8.735, 4.48, 23.346], [1.294, 4.492, 19.384], [2.34, 9.727, 23.778], [0.903, 2.73, 22.249], [9.992, 0.987, 21.761], [2.37, 8.975, 14.295], [2.31, 2.565, 16.195], [4.312, 0.447, 19.237], [2.294, 9.592, 17.967], [2.428, 1.634, 14.445], [3.489, 7.977, 23.355], [3.642, 6.296, 16.072], [2.117, 7.954, 19.403], [6.151, 6.231, 22.245], [7.265, 4.481, 21.955], [8.736, 7.98, 23.347], [6.234, 0.866, 17.443], [4.236, 9.839, 17.404], [4.742, 0.981, 21.767], [6.112, 8.634, 17.426], [7.589, 6.231, 23.77], [4.782, 9.733, 23.724], [6.018, 7.896, 19.435], [4.74, 7.984, 21.768], [4.472, 4.476, 19.616], [8.738, 0.981, 23.344], [2.017, 0.98, 21.963], [0.904, 9.728, 22.248], [8.135, 2.128, 19.254], [5.191, 5.131, 15.989], [3.039, 3.108, 19.296], [6.151, 2.73, 22.246], [0.756, 9.975, 14.807], [3.803, 9.408, 15.492], [0.816, 2.583, 20.17], [2.015, 4.481, 21.967], [2.342, 6.228, 23.785], [4.785, 6.231, 23.721], [11.134, 1.286, 18.02], [7.59, 9.731, 23.773], [1.084, 7.444, 17.716], [8.151, 3.467, 16.689], [9.987, 4.486, 21.762], [4.738, 4.484, 21.765], [10.03, 6.23, 23.726], [3.238, 1.214, 17.2], [2.017, 7.975, 21.966], [1.687, 6.216, 16.37], [6.151, 9.731, 22.249], [6.252, 1.057, 19.405], [4.117, 8.209, 18.918], [7.267, 7.982, 21.956], [8.902, 8.778, 12.671], [9.306, 7.188, 14.428], [7.668, 4.464, 19.076], [7.591, 6.9, 18.378], [6.465, 8.117, 12.113], [9.163, 10.025, 18.834], [4.569, 2.316, 13.755], [10.825, 2.863, 15.513], [8.98, 0.76, 15.801], [6.717, 6.525, 15.878], [7.544, 6.335, 13.213], [9.918, 3.995, 16.668], [10.166, 5.557, 15.77], [6.483, 9.694, 20.14], [10.41, 9.74, 17.055], [8.624, 8.264, 16.226], [0.217, 1.37, 13.857], [9.892, 4.414, 18.51], [7.493, 1.652, 16.206], [3.43, 8.091, 12.705], [3.899, 3.564, 15.602]]}, "notes_on_the_results": {"known_limit": "Where our DFT code holds a lanthanide's 4f shell in the core, it uses pslibrary's PAW files with an added f projector. That projector was set by agreement with VASP, so a repeat in VASP isn't wholly independent. "}, "run_times": ["melt and quench of 2 cells with the learned potential PET-MAD, 64 runs (165 atoms): 2,816 to 5,030 s each on 4 vCPUs (AMD EPYC, Intel Xeon).", "r²SCAN relaxation in our DFT code, 128 runs (165 atoms): 167 to 1,316 s each on 16 vCPUs (AMD EPYC, Intel Xeon).", "HSE06 single point in our DFT code, 4 runs (165 atoms): 504 to 948 s each on 16 vCPUs (AMD EPYC, Intel Xeon)."]}